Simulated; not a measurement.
{"formula": "Co2GeO4", "space_group": "R-3m", "property": "relaxed structure and formation energy", "method": {"name": "r²SCAN+U (U = 2.3 eV on Co)", "program": "dft", "known_error": "On oxides and halides with a U in our tests, it missed measured formation enthalpies by 0.03 eV per atom and volumes by 1% on average. Its competing phases and elements may have used any of our builds. Put on one zero, their energies agreed within 0.13 meV per atom in nine of ten, but about one magnetic run in fifty ended in another state."}, "notes": ["A learned potential took the relaxation's first steps, and DFT finished it. No distortion of lower symmetry was looked for, except any that an order of spins or orbitals brings, so the crystal may be unstable against one.", "The hull is built from a list of measured and predicted phases of these elements, in the same method. Most of those were relaxed by a learned potential and then loosely by DFT, which in a few left the potential's cell as it was.", "The energies of the metals with a U, and of O₂, F₂ and Cl₂, each have a shift that is fitted to measured formation enthalpies.", "A label such as Co1 counts that element's sites, in the structure's order.", "The formation energy is relative to Co's fitted energy, diamond Ge and O₂'s fitted energy.", "Its gap is called direct or indirect in the zone of the magnetic cell, which is twice as large as the crystal's primitive cell and folds its bands.", "In our tests on oxides, the gap in r²SCAN with a U missed measured ones by 0.5 eV on average, and was about as often too wide as too narrow.", "r²SCAN+U can choose the wrong magnetic order, or give one to a crystal that really has none.", "With a U, an order of the d orbitals can distort a crystal far more than it really does."], "caution": "Some of these results are doubtful; see the notes after them.", "values": {"formation_energy_eV_per_atom": -1.587, "energy_above_hull_meV_per_atom": 0, "band_gap_eV": 2.32, "gap_is_direct": true, "least_direct_gap_eV": 2.32, "density_g_per_cm3": 5.84, "volume_Å3_per_atom": 10.34, "magnetic_order": "antiferromagnetic", "kind_of_order_is_decided_in_this_method": true, "net_moment_μB_per_formula_unit": 0.0, "dimensions_of_bonding": 3, "is_polar": false, "nearest_neighbours_Å": {"Ge–O": 1.77, "Co–O": 2.09}, "neighbours": {"Co1": "6 O at 2.10 Å [CoO₆ octahedron]", "Co2": "6 O (4 at 2.09 and 2 at 2.10 Å) [CoO₆ octahedron]", "Ge": "4 O (1 at 1.77 and 3 at 1.78 Å) [GeO₄ tetrahedron]", "O1": "1 Ge at 1.77 Å and 3 Co at 2.10 Å", "O2": "1 Ge at 1.78 Å and 3 Co (2 at 2.09 and 1 at 2.10 Å)"}, "shortest_distances_of_other_pairs_Å": {"Co–Co": 2.95, "Co–Ge": 3.45, "Ge–Ge": 3.59}, "lowest_mixture_of_other_formulas": [{"formula": "Co10Ge3O16", "space_group": "R-3m", "share_of_atoms": 0.592, "formation_energy_eV_per_atom": -1.497, "structure_is_from": "the Materials Project"}, {"formula": "CoGeO3", "space_group": "R-3", "share_of_atoms": 0.408, "formation_energy_eV_per_atom": -1.681, "structure_is_by_analogy": true}], "energy_above_that_mixture_meV_per_atom": -15}, "structure": {"cell": {"a": 5.897, "c": 14.423}, "sites": [["Co", "3a", 0, 0, 0], ["Co", "9d", 0.5, 0, 0.5], ["Ge", "6c", 0, 0, 0.3756], ["O", "6c", 0, 0, 0.2525], ["O", "18h", 0.1645, 0.8355, 0.5833]], "relaxed_in": "r²SCAN+U (U = 2.3 eV on Co)", "before_relaxation": {"source": "a calculated one from the Materials Project", "space_group": "Fd-3m", "origin_choice": 2, "cell": {"a": 8.304}, "sites": [["Co", "16c", 0, 0, 0], ["Ge", "8b", 0.375, 0.375, 0.375], ["O", "32e", 0.251, 0.251, 0.251]]}}, "measured": ["Measured at an unlisted temperature, in space group Fd-3m: a = 8.300 Å (Romeijn, Philips Research Reports 8, 304, 1953; COD 1541567). The relaxed volume is 1.3% larger. Only the cell is compared, since that entry's coordinates are uncertain. The relaxed crystal is less symmetric than the measured one: its cell's shape differs by strains of up to 0.1%.", "The measured optical gap is 3.16 eV, at an unstated temperature, by diffuse reflectance spectroscopy, taken here to be of the form with space group Fd-3m (Pramanik et al., Physical Review B, 2019).", "The measured magnetic order is antiferromagnetic, with k = (1/2, 1/2, 1/2), by neutron diffraction, at low temperature (quoted by Tomiyasu et al., arXiv:1102.4395, 2011).", "The measured ordered moment of its Co atoms is about 3 μB (quoted by Tomiyasu et al., arXiv:1102.4395, 2011).", "The measured Néel temperature is about 21 K (quoted by Tomiyasu et al., arXiv:1102.4395, 2011).", "The measured highest Raman-active phonon that isn't an LO mode is 760 cm⁻¹, at 300 K, by Raman scattering, on a polycrystal (Pramanik et al., arXiv:2012.13310, 2020).", "The measured static permittivity is 10.08, from 25 to 80 K, from a fit to the capacitance, on a sintered polycrystal (Barton et al., arXiv:1405.7099, 2014).", "A real order can be non-collinear, or repeat over a longer distance than any of the few arrangements that are calculated.", "An ordered moment that is measured by neutrons includes the orbital part, and in an antiferromagnet is lowered by zero-point fluctuations of the spins, while a calculated one is the spin within a sphere."], "notes_on_the_results": {"notes": ["The crystal's structure is within 0.1 Å of space group Fd-3m.", "The crystal's relaxation began in space group Fd-3m with 14 atoms in the primitive cell, and didn't keep that symmetry.", "Through its 6 O, each Co shares edges with 6 Co, and corners with 6 Ge. Through its 4 O, Ge shares corners with 12 Co.", "Another structure of this formula, one built by analogy with a form of Co₂SnO₄, in space group Imma, lies 4 meV per atom above the crystal, which counts as a tie, and its volume is about 2% larger.", "Occupations of the d shells' natural orbitals, out of 1 for each spin, with U = 2.3 eV on Co: Co2, majority 1.00 × 3, 0.99 × 2 and minority 0.99 × 2, 0.12 × 2, 0.05; Co1, majority 1.00 × 3, 0.99 × 2 and minority 0.99 × 2, 0.12, 0.11, 0.04.", "The electrons with a U may settle in several states, and this is the lowest that a search found in this cell. The orbitals with a U have less symmetry than the starting structure, and the atoms were free to follow."]}, "run_times": {"relaxation_and_ground_state": ["r²SCAN+U single point (14 atoms, 4×4×4 k-mesh, spin-polarised): 11 s on 4 vCPUs (AMD EPYC).", "r²SCAN+U search for the lowest filling of the orbitals, 3 runs (spin-polarised, light settings): from 32 s (28 atoms, 15 k-points) to 3.9 min (14 atoms, 16 k-points) on 4 vCPUs (AMD EPYC), summing to 6.4 min.", "r²SCAN+U single point, 15 runs: from 9 s (14 atoms, 4×4×4 k-mesh, light settings) to 27 s (14 atoms, 4×4×4 k-mesh, spin-polarised) on 4 vCPUs (AMD EPYC), summing to 4.3 min.", "r²SCAN+U single point, 5 runs (28 atoms, 32 k-points, spin-polarised, light settings): 14 to 23 s each on 16 vCPUs (AMD EPYC), summing to 93 s.", "r²SCAN+U relaxation (14 atoms, 4×4×4 k-mesh, spin-polarised, 5 steps): 26 s on 4 vCPUs (AMD EPYC).", "r²SCAN+U relaxation, 5 runs (spin-polarised): from 14 s (14 atoms, 4×4×4 k-mesh, 4 steps) to 66 s (28 atoms, 192 k-points, 4 steps) on 16 vCPUs (AMD EPYC), summing to 2.4 min.", "r²SCAN+U single point with band energies, 2 runs (28 atoms, 192 k-points, spin-polarised): 41 s (bands at 6 k-points) and 66 s (bands at 80 k-points) on 16 vCPUs (AMD EPYC).", "Together these used 2.3 vCPU-hours."]}}